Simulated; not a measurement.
{"formula": "Cu2ZnSnS4", "space_group": "Pmn2_1", "property": "Pockels effect", "method": {"name": "r²SCAN perturbation theory for χ⁽²⁾, the Raman tensors, the Born charges and the vibrations at Γ, in a clamped cell at 0 K and at low optical frequency", "program": "The DFT code, with our own scripts for combining those by Veithen, Gonze and Ghosez's formula", "known_error": "The error of these figures isn't known, since our tests against measurement counted no such run."}, "notes": ["Copper's filled 3d levels lie too high in r²SCAN, which often makes the gap far too narrow, so the electrons' response may be several times too large.", "Where a cation has a lone pair, as Pb, Bi and Sn can, r²SCAN can greatly overstate the polar distortion, as it did in PbTiO₃ and Sn₂P₂S₆.", "The values leave out spin–orbit coupling.", "The remaining notes are on the crystal's structure and ground state.", "A real form can lie above another if it is made at high pressure or temperature. DFT can also misrank two forms, as r²SCAN puts rutile above anatase, and hcp Co above bcc.", "r²SCAN puts Cu's and Ag's filled d levels too high, so such a compound's gap is typically 0.6 to 1.1 eV too narrow, and can close."], "caution": "Some of these results are doubtful; see the notes after them.", "structure": {"cell": {"a": 7.607, "b": 6.615, "c": 6.304}, "sites": [["Cu", "4b", 0.2508, 0.1683, 0], ["Zn", "2a", 0, 0.3341, 0.4953], ["Sn", "2a", 0, 0.664, 0.9957], ["S", "2a", 0, 0.3177, 0.867], ["S", "2a", 0, 0.671, 0.383], ["S", "4b", 0.2432, 0.1554, 0.3628]], "relaxed_in": "r²SCAN", "starting_structure": "a calculated one from the Materials Project"}, "values": {"largest_r_pm_per_V": null, "largest_n3r_pm_per_V": null, "largest_n3r_over_the_permittivity_along_the_field_pm_per_V": null}, "ground_state": {"method": "r²SCAN", "program": "dft", "energy_above_hull_meV_per_atom": 10, "magnetic_order": "none"}, "notes_on_the_results": {"notes": ["This run failed a check, so its figures are only in these notes, as calculated, and aren't given as values. In r²SCAN the least direct gap is only 0.39 eV, under our limit of 0.7 eV, below which a response of third order depends strongly on the gap, and may not be converged.", "The electrons' response keeps r²SCAN's own gap, which is about 0.4 eV on its k-mesh, though a mesh can miss the band edges. The cell is clamped, as above its acoustic resonances, so the part that a piezoelectric strain adds is left out.", "r in pm/V, with its electrons' and its ions' parts in brackets, and x, y and z along a, b and c: r₃₃ = −3.77 (−3.00, −0.78), r₂₃ = +2.15 (+0.45, +1.69), r₄₂ = +1.00 (+0.43, +0.57), r₁₃ = −0.28 (−0.98, +0.70), r₅₁ = −0.20 (−0.87, +0.66), and symmetry gives the rest.", "The largest coefficient for any polarisation of the light and direction of the field is 3.77 pm/V, for light polarised along c and a field along c. The clamped permittivity along that field is 11.9.", "Of that coefficient, taken as positive, the electrons give +3.00 pm/V and the ions +0.78. The ions' largest parts come from the vibrations at 244 cm⁻¹ (+2.14 pm/V, with its kinetic energy 75% on S and 16% on Cu) and 302 cm⁻¹ (−0.73 pm/V, with 90% on S).", "The electrons' refractive index n at low frequency is 2.877 for light polarised along a, 2.966 along b and 3.054 along c. A field E changes the refractive index n by −n³rE/2.", "The product n³r reaches 108 pm/V, for about the same light and field as r.", "The ratio of n³r to the clamped permittivity along the field reaches 9.04 pm/V, for about the same light and field as r.", "The remaining notes are on the crystal's structure and ground state.", "Another structure of this formula, a measured one (COD 4328658) in space group I-4, lies 8 meV per atom below the crystal."]}, "run_times": {"this_property": ["r²SCAN DFPT Raman tensors and χ⁽²⁾ with their ground state (16 atoms, 48 k-points, 392-point k-mesh for the density and further k-points of its own for the field's response): 24 min on 16 vCPUs (AMD EPYC).", "r²SCAN DFPT Γ-point phonons, permittivity and Born charges with their ground state (16 atoms, 120 k-points, further k-points of its own for the field's response): 3.6 min on 16 vCPUs (AMD EPYC).", "Together these used 7.4 vCPU-hours."]}}